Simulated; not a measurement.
{"material": "amorphous Ge₁₁Sb₁₀Te₇₉", "family": "selector and phase-change alloys", "design": {"base": "Te", "second": "Ge", "second_percent": 11, "third": "Sb", "third_percent": 10, "fourth": null, "fourth_percent": 0}, "nominal_atomic_percent": {"Ge": 11.0, "Sb": 10.0, "Te": 79.0}, "method": "One cell of this glass, which learned potentials quenched from the melt and DFT then relaxed. One cell's values scatter about the glass's. The melts were cooled under a load, which was chosen to bring six trial glasses near their measured densities. So fast a quench leaves more disorder than a real glass has, and the composition may really crystallise or unmix. VASP then calculated the cells in r²SCAN+rVV10 at one k-point, without spin. A cell counts as relaxed if no force is over 0.15 eV/Å. A learned potential proposes how the ions follow a strain or a field, and directions in which it slides are pinned. That can leave one cell's modulus a fifth too high. The moduli are Voigt's averages, an upper bound. Neighbours are counted within 0.4 Å of the sum of their covalent radii but not across four-membered rings, and their means are over the atoms. The mean bond length averages each kind of bond's median. The formation energy is from the elements' crystals and molecules, whose runs had their own cutoff and k-meshes, with no correction. The electrons' responses are plain r²SCAN's. The spectrum is of independent electrons on a finer mesh, with the empty bands raised by HSE06's shift. Tauc's line is fitted where α is 100,000 to 400,000 per cm. The index is at 1550 nm, from that spectrum alone. The index leaves out the defects' absorption, below the Tauc gap or under 0.25 eV in r²SCAN. A nearly gapless cell's index can be a fifth from the others'.", "check_against_measurements": {"summary": "Against measurements on chalcogenide films and glasses, this method's mean error, and its root-mean-square error in a change, were: density 3% low and 4% (32 cases, and 1 with no value); Young's modulus 14% low and 20% (32 cases); index 7% high and 11% (18 cases); dielectric constant κ 4% high and 24% (8 cases, and 2 with no value); Tauc gap 22% low and 29% (27 cases). Over amorphous materials of all sorts, they were 1% high and 2% for 50 bond lengths, and 1% high and 13% for 53 coordination numbers. Between like materials the Tauc gap did no better than predicting no change. There were too few cases to judge dielectric constant κ. No formation energy or thermal conductivity was compared.", "properties": {"density": {"bar": "met", "least_change_taken_as_resolved": "10%"}, "Young's modulus": {"bar": "missed, with an error in a change of 20%, against a bar of 13% and 44% for predicting no change", "least_change_taken_as_resolved": "22%"}, "refractive index": {"bar": "missed, with an error in a change of 11%, against a bar of 3.5% and 22% for predicting no change", "least_change_taken_as_resolved": "13%"}, "mean bond length": {"bar": "missed, with an error in a change of 2.7% among films, against a bar of 2% and 22% for predicting no change", "least_change_taken_as_resolved": "4%"}, "mean coordination number": {"bar": "missed, with an error in a change of 13% (15% among films), against a bar of 10% and 69% for predicting no change", "least_change_taken_as_resolved": "17%"}}, "failed": {"Tauc gap, between like materials": "an error in a change of 29%, against a bar of 9% and 24% for predicting no change"}}, "atoms_in_the_cell": {"Ge": 11, "Sb": 10, "Te": 79}, "density_g_per_cm3": 5.655, "youngs_modulus_gpa": 18.513, "mean_coordination": 2.54, "mean_bond_length_angstrom": 2.797, "formation_energy_ev_per_atom": 0.077, "refractive_index": 4.544, "bulk_modulus_gpa": 16.62, "shear_modulus_gpa": 7.043, "hse06_gap_between_levels_at_gamma_ev": 0.27, "failures": ["It gave no response to a field. Its gap in r²SCAN is under 0.25 eV, which is too narrow for a finite field."], "structure_from_the_learned_potential": {"cubic_cell_side_angstrom": 15.068, "positions_angstrom": {"Ge": [[8.734, 2.858, 14.327], [0.511, 13.379, 13.22], [5.974, 12.727, 1.492], [12.017, 7.715, 7.805], [0.438, 6.006, 14.962], [10.19, 11.645, 10.913], [3.099, 11.902, 10.303], [12.875, 3.984, 8.645], [0.142, 9.872, 14.434], [1.623, 4.091, 11.245], [3.679, 4.84, 2.236]], "Sb": [[5.286, 5.124, 9.123], [3.335, 0.616, 11.567], [11.452, 1.014, 7.169], [12.572, 9.391, 2.776], [0.362, 2.043, 14.6], [0.9, 4.171, 6.519], [9.863, 6.331, 12.92], [8.033, 2.526, 4.929], [5.903, 11.548, 7.773], [11.553, 2.611, 2.98]], "Te": [[13.705, 7.985, 0.246], [5.805, 0.566, 6.107], [0.102, 5.204, 9.09], [10.422, 9.076, 10.864], [4.437, 13.761, 9.007], [12.505, 4.707, 12.703], [5.518, 6.254, 3.432], [4.445, 9.691, 14.639], [5.752, 4.587, 5.744], [4.728, 11.55, 3.443], [2.101, 7.995, 9.218], [6.199, 0.757, 11.883], [11.851, 10.867, 5.183], [3.508, 6.465, 7.24], [6.126, 8.701, 6.145], [9.96, 8.455, 1.905], [9.007, 5.263, 0.293], [12.622, 6.788, 3.882], [9.432, 11.762, 2.116], [10.245, 8.946, 14.194], [3.5, 10.739, 6.399], [7.755, 10.283, 4.532], [6.663, 2.623, 2.312], [7.009, 10.717, 0.218], [0.142, 0.564, 5.001], [3.043, 12.563, 12.871], [8.103, 6.568, 6.23], [10.0, 8.842, 6.605], [9.725, 4.591, 3.834], [0.632, 9.944, 3.564], [8.004, 14.201, 2.153], [13.076, 9.289, 9.566], [10.091, 14.99, 12.332], [12.092, 12.948, 9.678], [12.538, 0.643, 13.453], [10.57, 1.341, 0.558], [3.826, 2.308, 2.692], [6.55, 11.185, 11.799], [3.526, 6.095, 11.198], [14.89, 0.098, 11.486], [6.973, 6.951, 12.249], [1.346, 5.722, 3.005], [1.844, 1.585, 7.118], [13.764, 11.53, 13.054], [10.237, 0.52, 4.379], [3.093, 2.336, 13.845], [6.56, 1.153, 14.708], [13.637, 14.206, 6.786], [0.426, 14.463, 0.548], [1.824, 8.708, 12.823], [7.024, 1.278, 8.477], [0.28, 9.848, 7.657], [8.007, 12.687, 9.891], [10.989, 5.697, 9.127], [4.696, 9.791, 10.227], [7.221, 13.114, 5.677], [9.839, 12.448, 13.364], [12.329, 1.839, 9.903], [5.824, 7.452, 0.498], [2.764, 8.132, 3.672], [7.279, 7.225, 9.496], [13.205, 4.514, 0.285], [14.867, 6.666, 12.297], [10.164, 13.444, 7.667], [8.93, 3.179, 7.796], [3.287, 2.661, 9.558], [4.144, 5.368, 14.783], [1.288, 11.278, 1.269], [13.042, 13.034, 3.754], [13.128, 3.45, 6.089], [2.972, 13.737, 3.482], [2.039, 13.102, 6.042], [4.298, 14.351, 0.453], [14.065, 7.2, 6.175], [9.224, 3.382, 11.703], [0.666, 2.659, 2.301], [6.508, 4.053, 11.995], [11.988, 12.458, 1.211], [0.681, 12.069, 9.341]]}}, "structure_relaxed_by_dft": {"cubic_cell_side_angstrom": 15.258, "positions_angstrom": {"Ge": [[8.705, 2.909, 14.446], [0.47, 13.543, 13.363], [6.049, 12.819, 1.524], [12.304, 7.839, 7.885], [0.635, 5.969, 0.084], [10.327, 11.695, 10.868], [3.149, 12.013, 10.485], [12.994, 3.969, 8.66], [0.22, 9.989, 14.578], [1.765, 4.093, 11.544], [3.69, 4.91, 2.372]], "Sb": [[5.316, 5.374, 9.219], [3.349, 0.592, 11.815], [11.579, 0.976, 7.06], [12.653, 9.535, 2.636], [0.408, 2.08, 14.89], [0.901, 4.103, 6.755], [9.95, 6.407, 13.141], [8.04, 2.573, 4.931], [5.904, 11.787, 7.882], [11.592, 2.547, 2.902]], "Te": [[14.006, 7.985, 0.198], [5.885, 0.769, 6.661], [15.253, 5.156, 9.245], [10.68, 9.128, 10.957], [4.473, 13.937, 9.244], [12.61, 4.836, 13.116], [5.513, 6.341, 3.631], [4.628, 9.94, 14.528], [6.067, 4.719, 5.862], [4.799, 11.551, 3.446], [2.025, 8.029, 9.375], [6.145, 0.264, 12.147], [12.009, 11.18, 4.983], [3.482, 6.687, 7.356], [6.375, 8.969, 6.274], [10.099, 8.508, 1.82], [9.069, 5.306, 0.305], [12.679, 7.02, 3.938], [9.531, 11.969, 2.114], [10.584, 8.952, 14.307], [3.552, 10.758, 6.46], [7.867, 10.695, 4.691], [6.66, 2.592, 2.323], [7.171, 10.865, 0.192], [0.373, 0.504, 5.22], [3.019, 12.748, 13.058], [8.405, 6.92, 6.362], [10.327, 9.122, 6.69], [9.891, 4.556, 3.928], [0.572, 10.094, 3.564], [8.042, 14.349, 2.229], [13.395, 9.401, 9.678], [10.423, 15.16, 12.346], [12.139, 13.039, 9.505], [12.765, 0.684, 13.568], [10.568, 1.401, 0.457], [3.819, 2.318, 2.711], [6.597, 11.105, 11.925], [3.522, 6.242, 11.352], [14.945, 0.085, 11.648], [6.993, 7.208, 12.403], [1.262, 5.728, 3.099], [1.761, 1.531, 7.573], [13.954, 11.624, 13.245], [10.323, 0.425, 4.342], [3.091, 2.577, 13.904], [6.542, 1.135, 14.814], [13.83, 14.203, 6.651], [0.509, 14.636, 0.511], [1.87, 8.7, 13.051], [7.353, 1.593, 8.869], [0.365, 9.901, 7.692], [8.028, 12.723, 10.028], [11.151, 5.796, 9.065], [4.686, 9.87, 10.247], [7.095, 13.536, 5.882], [10.071, 12.616, 13.327], [12.429, 1.778, 9.867], [5.793, 7.76, 0.596], [2.593, 8.192, 3.774], [7.417, 7.349, 9.624], [13.427, 4.574, 0.469], [14.832, 6.793, 12.719], [10.18, 13.688, 7.631], [9.323, 3.079, 7.645], [3.411, 2.704, 9.83], [4.125, 5.628, 15.137], [1.422, 11.31, 1.245], [13.192, 13.376, 3.652], [13.374, 3.428, 6.071], [3.032, 13.741, 3.521], [2.157, 13.156, 6.108], [4.313, 14.44, 0.538], [14.284, 7.302, 6.196], [9.08, 3.389, 11.798], [0.714, 2.582, 2.408], [6.524, 4.406, 12.203], [12.028, 12.713, 1.094], [0.775, 12.096, 9.456]]}}, "run_times": ["melt and quench on a learned NEP in LAMMPS, and an anneal on PET-MAD-S 1.6, 6 runs (100 atoms): 1,006 to 1,408 s each on 4 vCPUs (AMD EPYC).", "r²SCAN+rVV10 relaxation in VASP, 6 runs (100 atoms): 868 to 1,524 s each on 16 vCPUs (AMD EPYC, Intel Xeon).", "a step, with no result, 4 runs: 128 to 16,568 s each on 16 vCPUs (AMD EPYC, Intel Xeon).", "r²SCAN+rVV10 elastic constants in VASP, 6 runs (100 atoms): 943 to 2,086 s each on 16 vCPUs (AMD EPYC, Intel Xeon).", "HSE06 levels in VASP, 4 runs (100 atoms): 236 to 271 s each on 16 vCPUs (AMD EPYC, Intel Xeon).", "r²SCAN optical spectrum in VASP, 4 runs (100 atoms): 619 to 1,016 s each on 16 vCPUs (AMD EPYC)."]}